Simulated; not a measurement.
{"formula": "Ag2CdSiSe2S2", "space_group": "C2", "property": "self-trapping of a carrier as a small polaron", "of": {"carrier": "hole"}, "method": {"name": "r²SCAN supercell at one k-point, searched from several distortions in PBEsol, with the carrier's self-interaction avoided by taking its energy from an orbital of the distorted, neutral cell and its forces from a run with a twentieth of it", "program": "VASP 6.6.1, with our DFT code for the permittivities", "known_error": "In 34 cases in oxides and halides, of which only three were free holes, it agreed with measurement on whether a carrier traps itself."}, "notes": ["A starting distortion around a single atom was calculated for Ag, Se and S, and for no other element.", "Only a few of the crystal's bonds and sites were distorted, so a trap elsewhere isn't ruled out.", "The remaining notes are on the crystal's structure and ground state.", "r²SCAN puts Cu's and Ag's filled d levels too high, so such a compound's gap is typically 0.6 to 1.1 eV too narrow, and can close."], "values": {"trapping_energy_eV": 0.0}, "structure": {"cell": {"a": 13.061, "b": 5.675, "c": 5.685, "beta": 115.06}, "sites": [["Ag", "4c", 0.2498, 0, 0.2875], ["Cd", "2a", 0, 0.5184, 0], ["Si", "2b", 0, 0.0255, 0.5], ["Se", "4c", 0.1207, 0.7959, 0.8344], ["S", "4c", 0.1065, 0.2337, 0.3819]], "relaxed_in": "r²SCAN", "starting_structure": "a calculated one from the Open Quantum Materials Database"}, "ground_state": {"method": "r²SCAN", "program": "our DFT code", "energy_above_hull_meV_per_atom": 33, "magnetic_order": "none"}, "notes_on_the_results": {"notes": ["The supercell has 48 atoms, and its images lie 10.8 Å apart. In that cell, at one mean-value k-point, away from Γ, VASP relaxed six starting distortions with PBEsol, in which none bound the hole, and then the likeliest of them with r²SCAN. In r²SCAN, at that k-point, the undistorted cell's highest filled orbital is 39% on Ag, 38% on Se and 21% on S, counting only what lies within spheres about the atoms.", "No self-trapped hole was found. From the likeliest starting structure it spread too far to count as localised in both functionals, even when the forces that it exerts on the atoms were artificially increased. So the trapping energy is given as 0. A large polaron, wider than the cell, isn't ruled out."]}, "run_times": {"this_property": ["Our DFT code, r²SCAN single point (8 atoms, 48 k-points): 9 s on 4 vCPUs (Intel Xeon 6975P-C).", "Our DFT code, r²SCAN DFPT Γ-point phonons, permittivity and Born charges with their ground state (8 atoms, 128 k-points, further k-points of its own for the field's response): 4.7 min on 16 vCPUs (Intel Xeon).", "pydefect, finite-size charge corrections, 3 runs: 3 s each on 4 vCPUs (AMD EPYC), summing to 9 s."]}}